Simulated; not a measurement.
{"film": "amorphous Ga–Zn oxide (Ga:Zn = 1:2)", "defect": "one added H", "method": "Plane-wave PAW DFT in VASP 6.6.1, with the potentials In_d, Ga_d_GW, Zn, O and H, at 450 eV, in a periodic amorphous cell of about 72 metal atoms, made self-consistent at the one k-point (¼, ¼, ¼). Each run begins with a rough one in PBEsol, which in a charged cell gives a BRMIX warning, as it starts from neutral atoms. Every run is a single point at a structure that r²SCAN relaxed in our DFT code, in a cell that a learned potential had quenched. A defect's structure is a minimum from a search about one site. It needn't be the lowest there, nor its charge the stable one. The cell has one defect for about 100 O, and a uniform background cancels any charge. Its O are matched to the perfect film's by the least movement, which also names any vacant site, and a distance from the defect is from the nearest of that site and its H. r²SCAN and LAK are meta-GGAs, and HSE06 is a screened hybrid. A shift is a core electron's binding energy, as XPS sees it, less its element's mean in the perfect cell. An initial-state shift has no hole, and is that of the depth of r²SCAN's 1s level, for the metals too. A shift with the hole comes from the cost in total energy of taking an electron from one atom's O 1s, In 3d, Ga 2p or Zn 2p shell and out of the cell, while the valence electrons relax, without spin, and the atoms and the other core electrons are held. That cost less the 1s level's depth is set against its mean over eight O, or two atoms of that metal, drawn at random from the perfect cell, and the difference is added to the initial-state shift. A defect's cell is aligned with the perfect one on the levels of the half of the atoms that lie furthest from the defect. The atoms described are any hydroxyl's O, the nearest metal to any H on metal and, where electrons are trapped, the nearby metal or pair of metals whose spheres gain most s electrons in r²SCAN. Beside an H, those must also match the metals that hold the electrons in our DFT code. If that leaves no O or no metal, the most changed one is added, which is that within 4 Å whose 1s level the defect moves most, up or down. In, Ga and Zn count as bonded to O within 2.65, 2.35 and 2.5 Å, and to H within 2.45, 2.2 and 2.25, and H to O within 1.3.", "film's_making": "The film is modelled by 7 cubic, periodic and stoichiometric cells of 156 atoms, with no surface and no hydrogen of their own. A learned potential cooled each from a melt, at 30 K/ps from 1,900 to 700 K, at no pressure. Most compositions were cooled more slowly, but those like this one then tend to crystallise. 1 more of this film's cells was dropped for beginning to crystallise. r²SCAN relaxed the cells to zero pressure, though a cube keeps a shear stress of about 1 GPa, and aged them: it put a vacancy (neutral, and +2) or a proton at each O, or a hydride beside each metal atom, relaxed, undid that and relaxed again, and kept any form that was over 0.04 eV lower with no O–O or metal–metal bond. A wider search can still find lower ones. A sputtered or ALD film isn't made so, and its structure may differ.", "known_errors": "An initial-state shift can have the wrong sign beside a defect: in our first 450 or so defects, r²SCAN's hole added 0.4 to 1.0 eV at a hydroxyl, and took 0.3 to 1.0 eV from a metal with trapped electrons, 0.2 ± 0.1 from a hydride's metal and 0.1 ± 0.2 from an O beside a vacancy. Beside a charged defect that was alone, with no free carriers, the shifts would be roughly 0.2 eV higher for each positive charge and lower for each negative one, which can be 100% of them, and that isn't added. The few drawn atoms leave the zero of the shifts with a hole unsure by about 0.04 eV, or 8% of a shift of 0.5 eV. In five defects' cells, a cutoff of 600 eV or four k-points moved r²SCAN's shifts by at most 0.01 eV, or 2% of their mean size. Between gases, such shifts were within about 5% of those of PySCF with all electrons, though each metal had only two or three gases. No larger cell was tried, and no second code has repeated a film.", "lab_check": "Against hydroxyls' measured O 1s shifts in eight crystalline hydroxides and oxyhydroxides, r²SCAN's were 14% (0.16 eV) off on average, mostly too small, which passes our bar of 25%. LAK's and HSE06's were 12% off. In amorphous InGaZnO₄, ZnGa₂O₄ and ZnAl₂O₄, seven separations of O 1s from a metal's line, less the same in that metal's own oxide, were 92% (0.23 eV) off in r²SCAN, which misses that bar, though the sources themselves scatter by 0.1 to 0.3 eV. The shifts of metal–metal bonds in GaSe and InSe had the right sign and were 33% too small, but are too few for a test. No shift at a vacancy or a hydride was checked.", "series": "XPS shifts: added H atoms in amorphous Ga–Zn oxide (Ga:Zn = 1:2)", "cell": {"name": "cell 2, site 134", "atoms_with_no_defect": "Ga24 Zn48 O84", "side_Å": 12.45, "film's_density_g/cm³": 5.14}, "charge": "−1", "hydrogen_is": "H on metal", "atoms_within_4_Å_of_the_defect_or_described_below,_by_their_numbers_in_this_cell,_xyz_in_Å": "H 156: 0.00 0.00 0.00; Ga 15: -1.44 0.17 0.47; O 105: 1.83 -0.14 -1.03; Zn 48: 0.87 -1.77 -1.04; Zn 40: 0.78 1.22 -1.80; O 113: -1.09 0.65 -2.20; O 127: -1.25 -0.46 2.22; O 90: -0.84 -2.61 -0.35; O 103: 1.74 1.21 1.86; O 149: -1.97 1.98 0.55; Zn 46: 0.44 -1.15 2.61; O 83: 0.85 2.82 -0.66; O 133: -3.06 -0.66 -0.10; Zn 51: 2.16 2.60 0.67; Ga 3: -0.84 3.34 -0.21; Ga 22: -2.53 -2.29 -0.87; Ga 17: -1.22 -0.87 -3.20; Zn 24: 3.04 -0.22 1.81; O 119: 0.28 -1.90 -3.02; O 134: 2.10 -1.98 2.17; O 74: 1.69 -3.49 -0.56; Zn 35: 3.67 -0.40 -1.35", "about_this_form": ["This form came from a search for H on metal, which usually isn't the lowest at this charge: in r²SCAN a hydroxyl beside a metal–metal bond is often lower."], "atoms": [{"line": "O 1s of atom 113", "is": "the most changed O within 4 Å", "neighbours_(and_how_many_O_each_metal_has)": "Ga at 1.81 Å (4 O), Zn at 1.97 Å (4 O), Zn at 2.00 Å (4 O)", "from_the_defect_Å": 2.54, "in_the_perfect_film": "Ga at 1.89 Å (4 O), Ga at 1.92 Å (4 O), Zn at 2.07 Å (4 O), Zn at 2.25 Å (4 O)", "moved_from_there_Å": 0.58, "initial-state_shift_in_r²SCAN_eV": -0.22, "of_which_the_change_from_the_perfect_film_eV": -1.09, "shift_with_the_hole_eV": {"r²SCAN": -0.18, "LAK": -0.18, "HSE06": -0.18}}, {"line": "Ga 2p of atom 15", "is": "the nearest metal to an H on metal", "neighbours": "O at 1.87, 1.88 and 1.91 Å; H at 1.52 Å; nearest metal Ga at 3.01 Å", "from_the_defect_Å": 1.52, "in_the_perfect_film": "O at 1.81, 1.84, 1.87 and 1.92 Å; nearest metal Zn at 3.08 Å", "moved_from_there_Å": 0.46, "initial-state_shift_in_r²SCAN_eV": -0.01, "of_which_the_change_from_the_perfect_film_eV": -0.34, "shift_with_the_hole_eV": {"r²SCAN": -0.17, "LAK": -0.14, "HSE06": -0.17}}], "other_atoms_within_4_Å": {"columns": "the atom (and its neighbours), its distance from the defect in Å, its initial-state shift in r²SCAN, and the change in that from the perfect film, in eV", "rows": ["O 105 (Zn3, was Zn4) 2.11 -0.92 -1.02", "Zn 48 (4 O and 1 H, was 4 O) 2.23 -0.37 -0.07", "Zn 40 (4 O) 2.32 -0.47 -0.24", "O 127 (GaZn2) 2.59 -0.18 -0.28", "O 90 (GaZn2) 2.76 -0.43 0.06", "O 103 (GaZn2, was GaZn3) 2.82 -0.17 -0.34", "O 149 (Ga2Zn2, was GaZn2) 2.84 0.48 0.53", "Zn 46 (3 O, was 4 O) 2.89 0.59 0.65", "O 83 (GaZn2) 3.02 -0.46 -0.02", "O 133 (Ga2Zn2) 3.13 0.76 0.12", "Zn 51 (4 O) 3.44 0.18 -0.14", "Ga 3 (4 O) 3.45 -0.23 0.03", "Ga 22 (4 O) 3.52 0.37 0.14", "Ga 17 (4 O) 3.53 0.26 -0.33", "Zn 24 (4 O) 3.54 0.05 -0.03", "O 119 (Ga2Zn) 3.58 0.04 -0.26", "O 134 (Zn4) 3.61 0.45 0.46", "O 74 (Zn4) 3.91 -0.38 0.02", "Zn 35 (4 O) 3.92 -0.68 -0.36"]}, "initial-state_shifts_in_r²SCAN_of_the_cell's_84_O": {"mean_change_from_the_perfect_film_of_the_11_within_4_Å_eV": -0.17, "greatest_eV": {"here": 1.09, "at_the_same_sites_in_the_perfect_film": 0.9}, "number_over_+0.8_eV": {"here": 1, "at_the_same_sites_in_the_perfect_film": 3}}, "rough_addition_to_the_shifts_beside_the_defect_if_it_were_alone,_with_no_background_or_free_carriers,_as_a_point_charge_in_the_film's_calculated_static_permittivity_eV": -0.25, "mean_seconds_for_one_hole_on_16_vCPUs,_with_the_last_two_starting_from_r²SCAN's_orbitals": {"the start in PBEsol": 208, "r²SCAN": 248, "LAK": 314, "HSE06": 2561}, "run_times": ["r²SCAN ground state, with core levels and field gradients, in VASP, 2 runs (156 to 157 atoms): 499 to 604 s each on 16 vCPUs (AMD EPYC, Intel Xeon).", "single points with a core hole in r²SCAN, then LAK, then HSE06, in VASP, 2 runs (157 atoms): 3,116 to 3,552 s each on 16 vCPUs (AMD EPYC).", "LAK ground state, with core levels and field gradients, in VASP (157 atoms): 522 s on 16 vCPUs (AMD EPYC).", "HSE06 ground state, with core levels and field gradients, in VASP (157 atoms): 2,704 s on 16 vCPUs (Intel Xeon)."]}